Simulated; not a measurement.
{"formula": "LiLaPdGe2", "space_group": "I-4m2", "property": "optical response and colour of a metal", "method": {"name": "r²SCAN", "program": "dft", "known_error": "In our tests on 21 metals, its reflectance near 633 nm missed the measured one by 4 percentage points in the median, but by 19 to 28 in copper, TiN and AuAl₂, and in an earlier test by 38 in VN."}, "notes": ["The spectrum is that of independent particles, without local fields or spin–orbit coupling. The free electrons' damping isn't calculated, but taken as 0.1 eV. The transitions between bands are smeared by 0.1 eV, and their lifetimes, which would smooth peaks and dips, are left out.", "A reflectance is a flat surface's at normal incidence, and the colour is that of its mirror reflection in daylight. They and ε are means over polarisations. The film is free-standing and has that mean ε, and the sunlight is AM1.5G. The sphere is far smaller than the wavelength, and a value for a range is a mean over photon energy.", "r²SCAN misplaces the f levels of La, so the transitions from or to them are unreliable.", "The lowest plasmon is taken as the first energy at which ε₁ rises through zero with an ε₂ under 2, or under 5 if that zero is sharp. The strongest peak of energy loss can lie far higher. Over 8 eV ε₁ often grazes zero, so the plasmon can be many eV wide, and another zero could have counted. Its energy hasn't been tested against measurement."], "structure": {"cell": {"a": 4.28, "c": 10.57}, "sites": [["Li", "2a", 0, 0, 0], ["La", "2c", 0, 0.5, 0.25], ["Pd", "2b", 0, 0, 0.5], ["Ge", "4f", 0, 0.5, 0.6321]], "relaxed_in": "r²SCAN", "starting_structure": "a calculated one from the Alexandria database"}, "values": {"unscreened_plasma_energy_of_free_electrons_eV": 4.69, "least_unscreened_plasma_energy_over_polarisations_eV": 4.27, "polarisation_of_plasmon_and_onset": "along c", "lowest_plasmon_eV": 13.99, "interband_onset_eV": null, "reflectance_percent": {"450 nm": 42, "550 nm": 42, "633 nm": 45, "650 nm": 45}, "permittivity_at_633_nm": {"ε1": 0.85, "ε2": 13}, "interband_ε2": {"0.5 eV": 19, "0.75 eV": 30, "1 eV": 23, "1.25 eV": 12, "1.5 eV": 12, "2 eV": 12, "3 eV": 11, "5 eV": 7.8}, "colour_CIELAB": {"L*": 71, "a*": 1, "b*": 0, "C*": 1}, "sunlight_absorbed_by_an_opaque_piece_percent": 48, "daylight_through_a_10_nm_film_percent": 35, "width_of_hyperbolic_range_eV": 0.0, "absorption_of_a_small_sphere_in_water_um2_per_um3": {"400 to 700 nm": 18, "700 to 1350 nm": 9.0}, "mean_interband_ε2_from_800_to_2500_nm": 20}, "ground_state": {"method": "r²SCAN", "program": "dft", "energy_above_hull_meV_per_atom": 0, "magnetic_order": "none"}, "notes_on_the_results": {"notes": ["The free electrons' plasma energy is 4.69 eV (4.3 across c and 5.4 along c). The plasmon is given for light polarised along c, where the crystal conducts best. That polarisation's ε₁ first rises through zero at 1.52 eV, but with an ε₂ of 11 that is too damped to count as a plasmon. The lowest zero that is sharp, or has little loss, is the plasmon at 13.99 eV.", "Up to 8 eV, the mean ε₂ of the transitions between bands has local peaks of 32 at 0.8 eV and 8.7 at 5.6 eV. For light polarised along c, the ε₂ of the transitions between bands is already over 1 at 0.3 eV, the lowest energy that is looked at, so no onset is given. A clear window, in which it stays under 1 just above the plasmon, is looked for only where the plasmon lies under 5 eV.", "At 633 nm, by axis, ε is 1.6 + 11i across c and −0.57 + 18i along c. Depending on the polarisation, it reflects 41% across c and 52% along c, a contrast of 12 points by the unrounded values.", "The absorption of a small sphere of it in water has no strong, clear peak between 0.5 and 5 eV, but rises to 52 μm² per μm³ by 5 eV. The sphere's plasmon needs ε₁ near −3.5 and a small ε₂.", "From 1.93 eV to 4.47 eV, ε₁ is negative for one polarisation and positive for another, and that is the widest of several such stretches. But to count as hyperbolic it has to be larger in size than ε₂ in both, and no such range is 0.05 eV wide. Within that stretch it comes nearest at 3.28 eV, where ε is 2.1 + 10i across c and −1.6 + 10i along c."]}, "run_times": {"this_property": ["r²SCAN single point with independent-particle optics (5 atoms, 576 k-points, 77 bands, k·p interpolation between the k-points): 81 s on 4 vCPUs (Intel Xeon)."]}}